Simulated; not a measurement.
{"what": "Modifying a surface, as before an etch: added Cl, on bare VN(100)", "coverage": "4 Cl atoms in the cell, which is 6.0 per nm², or 1/2 for each (1×1) cell of the unreconstructed face", "series": "The coverage changes, through 1, 2, 4, 6, 8 and 12 in the cell.", "method": "Plane-wave PAW DFT in our DFT code, with a smooth cutoff centred on 570 eV, a shifted 4×4 mesh, a dipole correction, and Gaussian smearing of 0.2 eV, extrapolated to zero. Slabs and gases were relaxed in r²SCAN+rVV10. RPBE and rev-vdW-DF2 are single points on the r²SCAN+rVV10 structures and lattice, and of those only rev-vdW-DF2 has dispersion. The cell keeps the untreated lattice, so a modified layer can be strained. Energies have no zero-point, thermal or spin–orbit terms, and none is a barrier. Each slab's energy had a search for lower electronic states, spin-polarised ones included. Each gas is the lowest of a few shapes, in each functional's own lowest spin, which needn't be the measured ground state.", "starting_surface": "V₃₂N₃₂, over 67.0 Å². The slab was cut from the bulk crystal, with 4 atomic layers. The lowest 2 are held at the bulk's places.", "search": "Basin hopping with short anneals, on the learned potentials PET-MAD-XS and PET-MAD-S (1.6), which have no spin, tried 5,839 structures, with the added atoms on the surface, in its bonds and beneath it. The lowest structures on like materials and with other added elements were also tried here, first on a learned potential. The surface's own atoms could move, but none was added or lost. A structure didn't count if a molecule had come off, if two like added atoms had bonded, if one lay among the held atoms, or if it stood over 6 Å above the starting top. DFT calculated 16 of them and relaxed 3, with PET-MAD-S choosing the optimiser's steps. The lowest in this cell needn't be the real surface's form, nor one that it can reach.", "known_errors": "This surface's values haven't been checked against measurements. On elemental metals, r²SCAN+rVV10 overbound 14 measured adatoms by a mean 12% of their bonds (0.41 eV), and RPBE erred by 5%. Against nine measured enthalpies of reactions among main-group gases, the bare electronic energies were off by a mean 2% (0.16 eV) in r²SCAN+rVV10, 8% in RPBE, 5% in rev-vdW-DF2 and 2% in HSE06. Against four of tungsten's fluorides, which also lack spin–orbit coupling, r²SCAN+rVV10 overbound by a mean 7% (0.9 eV). Removal energies haven't been checked against measurements, and aren't etch rates. They can jump by several eV between coverages, with how well the hole heals. Of about 1,600 whose remaining atoms another calculation also reached, a fifth were over 10% lower with the rest in its lowest known form. RPBE's removal energies can be far below the others'. In one test each on Si, TiN and HfO₂, relaxing the slabs in RPBE at its own volume raised them by 1, 5 and 19% (up to 0.65 eV), which closed under a fifth of that difference. A second search, twice as hard and from another seed, ended over 0.05 eV a cell above or below the first in 3 of 78 plain overlayers, and in 33 of 76 rebuilt layers. Those 33 differed by a median 3% of the mean reaction energy (0.04 eV), and four by over 10%. On the same structures and one k-point, VASP differed from our DFT code by a mean 0.7% in both 173 reaction energies (0.01 eV) and 100 removal energies (0.03 eV). Lower structures can still have been missed. A rebuilt layer's shift of levels depends on the structure that its search ended in, which all the methods share. In 76 such layers a second search moved it by a mean 22% (0.24 eV) in r²SCAN+rVV10, and by up to 2 eV, with a change of sign. It moved 78 plain overlayers' shifts by a mean 4%, and seven of those by 0.05 to 0.5 eV. ", "doubts": ["Some of these results are doubtful; see the notes after them."], "lowest_structure_in_r²SCAN+rVV10": "Back bonds broken in the cell: 3. Added atoms that lie beneath a neighbour: 0. Atoms other than H, N, O, S and halogens that lie over 1.2 Å from the starting places that they best match: 1 V (up to 1.5 Å).", "reaction_energies_eV (negative is downhill)": [{"reaction": "1/2 Cl₂(g) → Cl(surface)", "mean_from_the_starting_surface": {"r²SCAN+rVV10": -2.03, "RPBE": -1.29, "rev-vdW-DF2": -1.58}, "methods_on_its_sign": "they agree", "mean_from_2_to_4_in_the_cell": {"r²SCAN+rVV10": -1.93, "RPBE": -1.22, "rev-vdW-DF2": -1.55}}, {"reaction": "Cl(g) → Cl(surface)", "mean_from_the_starting_surface": {"r²SCAN+rVV10": -3.34, "RPBE": -2.58, "rev-vdW-DF2": -2.99}, "methods_on_its_sign": "they agree"}, {"reaction": "HCl(g) → Cl(surface) + 1/2 H₂(g)", "mean_from_the_starting_surface": {"r²SCAN+rVV10": -1.07, "RPBE": -0.38, "rev-vdW-DF2": -0.72}, "methods_on_its_sign": "they agree"}], "taking_off_an_atom": {"about": "The energy to take one atom of the surface into the gas, alone or with ligands from within 5 Å. PET-MAD-S ranked up to 12 unlike atoms that have enough within that reach, mostly with only their own and the nearest others, and DFT relaxed what the easiest of those left behind. That had no further search, so each value is an upper bound on its reaction's energy in this cell. A lone atom was taken from a modified site. Bonds and moves are net changes, since a like atom can drop into the hole. Only these products were tried.", "from_this_surface": [{"leaves_as": "VCl(g)", "its_unpaired_electrons_in_r²SCAN+rVV10": 4, "energy_eV": {"r²SCAN+rVV10": 6.46, "RPBE": 4.86, "rev-vdW-DF2": 6.29}, "methods_on_the_sign": "they agree", "bonds_cut": {"V–N": 5, "V–Cl": 3}, "net_bonds_gained_by_the_rest": {"V–N": 3, "V–Cl": -1}, "its_ligands": "It had 1 of its 1 ligand, but by the net change it left 1 of those behind, and took 1 from other atoms.", "atoms_tried": 8, "largest_move_of_the_rest_Å": 1.84, "doubts": ["Some of these results are doubtful; see the notes after them."], "notes_on_the_results": {"doubts": ["It's magnetic in r²SCAN+rVV10 (34.0 μB over all atoms) but hardly or not at all in rev-vdW-DF2, so that may be r²SCAN's known excess of magnetism.", "In r²SCAN+rVV10 the program warned of: unconfirmed state.", "In RPBE the program warned of: unconfirmed state.", "In rev-vdW-DF2 the program warned of: unconfirmed state."]}}, {"leaves_as": "VCl₄(g)", "its_unpaired_electrons_in_r²SCAN+rVV10": 1, "energy_eV": {"r²SCAN+rVV10": 4.04, "RPBE": 1.08, "rev-vdW-DF2": 2.88}, "methods_on_the_sign": "they agree", "bonds_cut": {"V–N": 5, "V–Cl": 7}, "net_bonds_gained_by_the_rest": {"V–N": 3}, "its_ligands": "It had none of its 4 ligands, and took 4 from other atoms.", "atoms_tried": 4, "largest_move_of_the_rest_Å": 1.56, "doubts": ["Some of these results are doubtful; see the notes after them."], "notes_on_the_results": {"doubts": ["It's magnetic in r²SCAN+rVV10 (33.9 μB over all atoms) but hardly or not at all in rev-vdW-DF2, so that may be r²SCAN's known excess of magnetism.", "In r²SCAN+rVV10 the program warned of: unconfirmed state.", "In RPBE the program warned of: unconfirmed state.", "In rev-vdW-DF2 the program warned of: unconfirmed state."]}}], "from_the_starting_surface": [{"leaves_as": "V(g)", "its_unpaired_electrons_in_r²SCAN+rVV10": 5, "energy_eV": {"r²SCAN+rVV10": 7.63, "RPBE": 6.79, "rev-vdW-DF2": 8.02}, "methods_on_the_sign": "they agree", "bonds_cut": {"V–N": 5}, "atoms_tried": 1, "largest_move_of_the_rest_Å": 0.19, "doubts": ["Some of these results are doubtful; see the notes after them."], "with_the_rest_in_its_lowest_known_form": {"about": "Another calculation reached a lower structure of the remaining atoms, by taking VBr₄ off the surface with added Br (4 in the cell). Getting there from this one may take several hops, which weren't calculated, or only another order of the spins.", "energy_eV": {"r²SCAN+rVV10": 7.47, "RPBE": 6.84, "rev-vdW-DF2": 8.05}, "doubts": ["Some of these results are doubtful; see the notes after them."], "notes_on_the_results": {"doubts": ["It's magnetic in r²SCAN+rVV10 (34.9 μB over all atoms) but hardly or not at all in rev-vdW-DF2, so that may be r²SCAN's known excess of magnetism.", "In r²SCAN+rVV10 the program warned of: unconfirmed state.", "In RPBE the program warned of: unconfirmed state.", "In rev-vdW-DF2 the program warned of: unconfirmed state."]}}, "notes_on_the_results": {"doubts": ["It's magnetic in r²SCAN+rVV10 (34.2 μB over all atoms) but hardly or not at all in rev-vdW-DF2, so that may be r²SCAN's known excess of magnetism.", "In r²SCAN+rVV10 the program warned of: unconfirmed state.", "In RPBE the program warned of: unconfirmed state.", "In rev-vdW-DF2 the program warned of: unconfirmed state."]}}]}, "the_modified_layer": {"about": "All in r²SCAN+rVV10, as means over each group. For the surface's own atoms, two numbers are the values before and after the modification. Bonds are judged by distance. A back bond joins two of the starting surface's atoms, other than H and terminal groups, and counts as broken once it's 25% longer or another atom has gone into it. ICOHP (more negative for a stronger covalent bond, and not a bond energy) and the bond order ICOBI come from our DFT code's own, still provisional projection, and compare only between bonds of the same elements. Bader's charges are left out where their basins are in doubt. Löwdin's depend on the projection, and show only trends.", "added_atoms": [{"atoms": "3 Cl, bonded to 2 V", "height_over_those_Å": 1.74, "Bader_charge_e": -0.6, "Löwdin_charge_e": -0.33, "Cl–V": {"length_Å": 2.43, "range_Å": [2.36, 2.5], "ICOHP_eV": -2.57, "ICOBI": 0.45}}, {"atoms": "1 Cl, bonded to 1 V", "height_over_those_Å": 2.23, "Bader_charge_e": -0.55, "Löwdin_charge_e": -0.33, "Cl–V": {"length_Å": 2.253, "ICOHP_eV": -4.05, "ICOBI": 0.76}}], "lowest_and_highest_added_atom_over_the_starting_top_Å": [2.23, 2.31], "mean_distance_to_the_nearest_like_added_atom_Å": {"Cl": 3.51}, "the_surface's_atoms": [{"atoms": "4 V, bonded to 1 Cl of the added atoms", "rise_Å": 0.17, "Bader_charge_e": [1.7, 1.8], "change_of_Löwdin_charge_e": 0.01, "size_of_the_Hirshfeld_moment_μB": [1.08, 0.87], "back_bonds_an_atom": {"before": 5.0, "kept": 5.0}, "kept_back_bonds": {"to": "N", "length_Å": [2.034, 2.067], "ICOHP_eV": [-3.51, -3.4], "ICOBI": [0.562, 0.535]}}, {"atoms": "1 V, bonded to 3 Cl of the added atoms", "rise_Å": 1.35, "Bader_charge_e": [1.71, 1.68], "change_of_Löwdin_charge_e": 0.11, "size_of_the_Hirshfeld_moment_μB": [0.85, 2.05], "back_bonds_an_atom": {"before": 5.0, "kept": 2.0, "broken": 3.0}, "kept_back_bonds": {"to": "N", "length_Å": [2.057, 2.069], "ICOHP_eV": [-3.43, -3.04], "ICOBI": [0.547, 0.481]}}], "broken_back_bonds_in_the_cell": 3, "the_cell's_net_and_summed_absolute_moments_μB": {"before": [5.45, 36.8], "after": [0.46, 37.2], "note": "19.1 of that last sum lies on the held atoms at the slab's back, and not in the modified layer."}}, "levels_eV": {"work_function_before_and_after": {"r²SCAN+rVV10": [3.64, 6.05], "RPBE": [3.5, 5.61], "rev-vdW-DF2": [4.04, 5.89]}, "its_change": {"r²SCAN+rVV10": 2.41, "RPBE": 2.11, "rev-vdW-DF2": 1.85}}, "other_structures": {"others_that_r²SCAN+rVV10_relaxed_to_within_0.01_to_0.2_eV_a_cell": 2, "some_with_other_sites_or_bonds (which needn't be the next lowest)": [{"r²SCAN+rVV10_energy_above_this_one_eV_a_cell": 0.09, "added_atoms": "4 Cl bonded to 1 V. Broken bonds of the surface's own: 1."}]}, "structure": {"about": "Relaxed in r²SCAN+rVV10, in Cartesian Å, and without its 32 deepest atoms.", "cell": [[8.183, 0.0, 0.0], [0.0, 8.183, 0.0], [0.0, 0.0, 26.0]], "added": ["Cl 6.70 2.60 10.65", "Cl 1.51 5.60 10.62", "Cl 6.26 6.03 10.61", "Cl 2.14 1.98 10.58"], "others": ["V 7.72 4.56 9.49", "V 1.93 2.19 8.34", "V 6.34 2.03 8.34", "N 4.04 6.13 8.33", "N 6.14 0.03 8.31", "V 2.12 5.92 8.31", "N 0.06 1.99 8.27", "N 2.01 8.14 8.26", "N 2.07 4.03 8.25", "N 4.11 2.08 8.25", "V 5.95 6.26 8.24", "N 6.12 4.13 8.22", "N 8.14 6.11 8.21", "V 3.96 0.13 8.20", "V 0.13 8.14 8.13", "V 4.15 3.97 8.09", "V 8.18 6.09 6.34", "V 6.23 4.09 6.25", "V 0.01 2.07 6.23", "V 6.13 0.01 6.21", "N 4.10 4.09 6.21", "V 4.11 2.02 6.20", "N 2.05 2.04 6.20", "V 1.95 4.08 6.20", "V 4.07 6.16 6.20", "N 2.03 6.11 6.20", "N 8.18 8.16 6.19", "V 2.05 8.16 6.19", "N 6.15 2.06 6.19", "N 4.09 0.01 6.18", "N 6.13 6.14 6.17", "N 8.18 4.08 6.12"]}, "notes_on_the_results": {"doubts": ["It's magnetic in r²SCAN+rVV10 (37.2 μB over all atoms) but hardly or not at all in rev-vdW-DF2, so that may be r²SCAN's known excess of magnetism.", "In r²SCAN+rVV10 the program warned of: unconfirmed state.", "In RPBE the program warned of: unconfirmed state.", "In rev-vdW-DF2 the program warned of: unconfirmed state.", "Of the starting surface: It's magnetic in r²SCAN+rVV10 (36.8 μB over all atoms) but hardly or not at all in rev-vdW-DF2, so that may be r²SCAN's known excess of magnetism.", "Of the starting surface: In r²SCAN+rVV10 the program warned of: unconfirmed state.", "Of the starting surface: In RPBE the program warned of: unconfirmed state.", "Of the starting surface: In rev-vdW-DF2 the program warned of: unconfirmed state."]}, "run_times": ["r²SCAN+rVV10 relaxation of the starting surface in our DFT code, with other functionals' single points (64 atoms): 5,488 s on 16 vCPUs (AMD EPYC).", "r²SCAN+rVV10 relaxations of a gas in our DFT code, with other functionals' single points, 7 runs (1 to 5 atoms): 29 to 2,792 s each on 8 vCPUs (AMD EPYC, AMD EPYC 9755).", "relaxations with the treatment undone, on the learned potential PET-MAD-S (1.6): 37 s on 32 vCPUs (AMD EPYC 9755).", "r²SCAN+rVV10 relaxations of the surfaces that products leave behind, in our DFT code, with other functionals' single points, 3 runs (63 to 66 atoms): 2,286 to 7,831 s each on 32 vCPUs (AMD EPYC, AMD EPYC 9755, Intel Xeon 6975P-C).", "basin hopping on the learned potentials PET-MAD-XS and PET-MAD-S (1.6), 2 runs (68 atoms): 616 to 699 s each on 16 vCPUs (AMD EPYC, Intel Xeon).", "r²SCAN+rVV10 relaxations of a coverage's candidates in our DFT code, with other functionals' single points (68 atoms): 7,241 s on 32 vCPUs (AMD EPYC).", "relaxations with a learned potential, and not DFT, 3 runs (68 atoms): 1 s each on one shared H100."]}